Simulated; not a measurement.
{"formula": "Ti6PtGa", "space_group": "Pm-3", "property": "a calculation that gave no result", "of": {"calculation": "magnetocrystalline anisotropy", "settings": {"functional": "r2SCAN", "self-consistent": false}}, "method": {"name": "magnetocrystalline anisotropy, for the crystal as relaxed in r²SCAN", "program": "dft"}, "caution": "The crystal's structure or ground state is in some doubt; see the notes after the results.", "structure": {"cell": {"a": 5.04}, "sites": [["Ti", "6f", 0.2451, 0, 0.5], ["Pt", "1a", 0, 0, 0], ["Ga", "1b", 0.5, 0.5, 0.5]], "relaxed_in": "r²SCAN", "starting_structure": "a calculated one from the Open Quantum Materials Database"}, "ground_state": {"method": "r²SCAN", "program": "dft", "energy_above_hull_meV_per_atom": 10, "magnetic_order": "ferromagnetic", "kind_of_order_is_decided_in_this_method": false}, "notes_on_the_results": {"notes": ["No orbital moments are given, since the spins' response to spin–orbit coupling could not be solved. By its cubic symmetry the crystal has no anisotropy of second order.", "The remaining notes are on the crystal's structure and ground state.", "The magnetic order is undecided, since the lowest states are too close to rank with confidence. DFT often gives a metal weak moments that the real one lacks, so this one's may not be real."]}, "run_times": {"this_calculation": ["r²SCAN single point with force-theorem magnetic anisotropy, stopped by an error (8 atoms, 432 k-points, spin-polarised): 20 s on 16 vCPUs (AMD EPYC)."]}}